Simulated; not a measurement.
{"formula": "Ba2PdHfO6", "space_group": "Fm-3m", "property": "orbital make-up of the electronic states", "method": {"name": "r²SCAN, with Löwdin's projections of the states", "program": "our DFT code", "known_error": "In our tests on 61 crystals, our DFT code and VASP agreed within 0.05 eV on a centre and 1 point on a share nine times in ten, but another choice of orbitals often changes a share by 10 to 60% of itself, and typically moves a centre by 0.1 eV, or by 0.3 for an early metal's d and 0.7 for a metal's p."}, "notes": ["Our DFT code projects the states on free atoms' orbitals, made orthogonal by Löwdin's method, and our own script averages over energy, so counts and shares are approximate.", "A shell's centre is the mean energy of the middle 80% of its filled states, over all its element's atoms, and its marks are the means around their 10% and 90% points. Its count includes its share of the bonds, so a formally empty shell has one too.", "What a shell has below the lowest energy that is counted, as in the 2s bands of N, O and F, is left out, so its count can be short.", "Energies are from the valence-band top, and states are counted down to −12 eV, or −17 for Ba 5p. A shell may have gaps between its marks, so its centre is a mean and needn't be a level. Weight in a distant band can pull a mark far out, and the centre too.", "The shares of the highest filled and the lowest empty state are means over any states that are degenerate with them. Those within 0.3 eV can differ, since a flatter band nearby can outweigh that state.", "The rest of the states lies in shells that aren't named, such as most elements' outer s, or in no orbital, as between the atoms. Most metals' empty p shells aren't projected on, so their neighbours' counts and shares take in part of that weight.", "The empty d shell of Ba is projected on for the shares, and not for the counts.", "The d shell of Ba is wide enough to take in part of the neighbours' states, so its weight in the filled states can be too high.", "These states are calculated without spin–orbit coupling, which would split Ba 5p and Hf 5d.", "The remaining notes are on the crystal's structure and ground state.", "In our tests on compounds of Rh, Ir, Pd, Pt or Au with oxygen or a halogen, the gap in r²SCAN was typically 30 to 50% narrower than HSE06's, which may itself be too wide."], "structure": {"cell": {"a": 8.168}, "sites": [["Ba", "8c", 0.25, 0.25, 0.25], ["Pd", "4a", 0, 0, 0], ["Hf", "4b", 0.5, 0.5, 0.5], ["O", "24e", 0.2469, 0, 0]], "relaxed_in": "r²SCAN", "starting_structure": "a calculated one from the Alexandria database"}, "values": {"filled_shells": {"Ba 5p": {"electrons_per_atom": 5.9, "centre_eV": -10.39, "lower_mark_eV": -10.7, "upper_mark_eV": -8.8}, "Pd 4d": {"electrons_per_atom": 7.8, "centre_eV": -3.75, "lower_mark_eV": -5.6, "upper_mark_eV": -0.4}, "Hf 5d": {"electrons_per_atom": 1.9, "centre_eV": -3.15, "lower_mark_eV": -6.7, "upper_mark_eV": -1.6}, "O 2p": {"electrons_per_atom": 5.1, "centre_eV": -2.14, "lower_mark_eV": -4.9, "upper_mark_eV": -0.4}}, "shares_within_0.3_eV_of_the_valence_band_top_percent": {"O 2p": 66, "Pd 4d": 28, "Ba 5d": 3, "the rest": 3}, "shares_within_0.3_eV_of_the_conduction_band_bottom_percent": {"Pd 4d": 46, "O 2p": 34, "Hf 5d": 8, "the rest": 13}, "shares_of_the_highest_filled_state_percent": {"O 2p": 65, "Pd 4d": 30, "Ba 5d": 3, "the rest": 2}, "shares_of_the_lowest_empty_state_percent": {"Pd 4d": 47, "O 2p": 28, "Hf 5d": 12, "the rest": 13}}, "ground_state": {"method": "r²SCAN", "program": "our DFT code", "energy_above_hull_meV_per_atom": 25, "magnetic_order": "none"}, "notes_on_the_results": {"notes": ["The highest energy at which Ba 5p holds most of the states is −10.06 eV, and the next band begins 4.05 eV above that."]}, "run_times": {"this_property": ["Our DFT code, r²SCAN single point with density of states, 2 runs (10 atoms, 6×6×6 k-mesh, 12×12×12 k-mesh for the density of states): 8 s each on 16 vCPUs (AMD EPYC).", "Of these, the runs added for the analysis of the shells (methods run: r²SCAN) used 2.1 vCPU-minutes.", "Of these, the runs added for the analysis of the band edges (methods run: r²SCAN) used 2.1 vCPU-minutes.", "A calculation may also rest on runs that weren't added for it."]}}